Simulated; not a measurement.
{"formula": "GaTeS3", "space_group": "P2_1/c", "property": "lattice thermal conductivity", "of": {"temperature_K": 600}, "method": {"name": "the phonons' Boltzmann equation with three-phonon, four-phonon and isotope scattering, and wave-like tunnelling between branches, on forces from r²SCAN+rVV10", "program": "The DFT code, phono3py 4.13 and FourPhonon 1.3, with our own scripts for the force constants", "known_error": "Our test against measurement left out runs that failed such a check."}, "notes": ["The crystal is taken as perfectly ordered, and any mixing of its elements on one kind of site, as in a solid solution, would usually lower the conductivity, and greatly if their masses differ widely.", "An element's sites are numbered in the order in which the structure lists them.", "Wavevectors q are in the reciprocal axes of the conventional cell.", "The values leave out spin–orbit coupling."], "caution": "Some of these results are doubtful; see the notes after them.", "structure": {"cell": {"a": 6.898, "b": 11.796, "c": 6.855, "beta": 115.7}, "sites": [["Ga", "4e", 0.0984, 0.2242, 0.4618], ["Te", "4e", 0.2452, 0.5154, 0.6811], ["S", "4e", 0.1262, 0.7401, 0.8815], ["S", "4e", 0.2479, 0.0468, 0.5145], ["S", "4e", 0.38, 0.1484, 0.0781]], "relaxed_in": "r²SCAN+rVV10", "starting_structure": "a calculated one from the Alexandria database"}, "values": {"conductivity_W_per_m_K": null}, "ground_state": {"method": "r²SCAN+rVV10", "program": "dft", "energy_above_hull_meV_per_atom": 53, "magnetic_order": "none"}, "notes_on_the_results": {"notes": ["The conductivity isn't settled, since much of the heat would pass by tunnelling between modes, which this method overestimates in a crystal of weakly bound layers, chains or molecules.", "The solution itself came to 0.55 W/(m K), as a mean over directions. That and the figures below may be far off, and count as no values. The force constants were fitted to the forces in 70 randomly displaced supercells, with Born charges found by perturbation theory with r²SCAN.", "By direction, the solution came to 0.40 W/(m K) along a, 0.56 along b and 0.72 along c, and its principal values are 0.36, 0.56 and 0.72. The lowest lies 6° from the normal to b and c. The lowest isn't settled, since much of it is tunnelling between modes, which this method overestimates across weakly bound layers or chains. The middle principal value, 0.56, may be too high, since 37% of it is tunnelling between modes, which this method overestimates across weakly bound chains or molecules.", "The heat capacity is 1.61 MJ/(m³ K). In displacements as large as classical thermal motion's, the cubic forces are 26% of the harmonic ones. The strongest bonds set that figure, which says little of a loosely held atom. Over all the modes, most of which carry little heat, the phonons' widths are on average 5.1% of their frequencies. Four-phonon collisions make 17% of the scattering of those that carry the heat.", "Half of the heat is carried by phonons below 32 cm⁻¹, and nine tenths below 154, in a spectrum that reaches 409 and whose widest gap runs from 194 to 289. Half is carried by free paths of over 4.9 nm, in modes that hold 1.1% of the heat capacity. Half is carried by phonons that are faster than 1.5 km/s, and half by those that live longer than 3.2 ps. These medians follow whichever modes still carry the heat, so more scattering can raise them.", "By frequency, in steps of 50 cm⁻¹ from zero, the shares of the heat are 68, 14, 7, 4, 0, 0 and 2%, with 4% above 350. By branch, counted from the lowest at each wavevector, the first 6 carry 21, 21, 19, 4, 3 and 2%, and the other 54 together 29%.", "These are the 8 modes with the largest shares of the heat on this mesh of 315 wavevectors, each with its number of equivalent wavevectors, its frequency, speed and lifetime, and their joint share: branch 2 at q = (1/7, 0, 0), ×2, 13 cm⁻¹, 2.4 km/s, 19 ps, 3.3%; branch 3 at q = (1/7, 0, −1/9), ×2, 24 cm⁻¹, 3.3 km/s, 9.5 ps, 3.0%; branch 3 at q = (0, 0, 1/9), ×2, 22 cm⁻¹, 3.3 km/s, 9.3 ps, 2.5%; branch 2 at q = (1/7, 1/5, −1/9), ×4, 22 cm⁻¹, 2.2 km/s, 11 ps, 2.5%; branch 2 at q = (0, 1/5, 1/9), ×4, 21 cm⁻¹, 2.3 km/s, 11 ps, 2.4%; branch 1 at q = (0, 1/5, 0), ×2, 10 cm⁻¹, 1.8 km/s, 29 ps, 2.3%; branch 3 at q = (1/7, 1/5, 0), ×4, 27 cm⁻¹, 2.5 km/s, 5.4 ps, 1.6%; branch 3 at q = (1/7, 0, 0), ×2, 19 cm⁻¹, 2.7 km/s, 6.8 ps, 1.5%. The modes nearest Γ also stand for the longer waves that the mesh misses, so their shares, and those of the lowest frequencies, depend on the mesh. The four-phonon rates are sampled at random, so the lifetime and share of a mode that is scattered mostly that way can be far off.", "It would be 16% higher without four-phonon scattering, the same with one isotope of each element, and the same by relaxation times, which treat every collision as resisting the flow. Tunnelling between modes gives 34% of it, or 0.19 W/(m K), which is left out of the shares of the heat above. Our own correction for the longest sound waves, which phono3py's mesh samples poorly, gives 9% of the conductivity. In grains of 100 nm, whose walls scatter every phonon, it is 0.51 W/(m K), or 93% as much. That includes 0.19 W/(m K) of tunnelling, which was calculated again with the walls' scattering added to the modes' widths. Of the heat in those grains, tunnelling aside, half is carried below 35 cm⁻¹ and nine tenths below 162, and the lowest three branches carry 57%. Tunnelling isn't calculated again for the mean values without four-phonon scattering and with one isotope of each element, but is held at 0.19 W/(m K).", "By the fitted force constants, the lowest optical mode at Γ is 43 cm⁻¹, moving the atoms mostly along c, with 43% of its kinetic energy on S (19% on S3 and 16% on S1), 38% on Ga and 19% on Te; and the lowest mode of the waves that double the cell, at q = (0, 1/2, 0), is 25 cm⁻¹, with 44% of its kinetic energy on Te, 33% on S (12% on S3 and 10% on S2) and 24% on Ga. Under 40 cm⁻¹ the fit can be off by tens of cm⁻¹, and can hide a weak instability. A mode can be low because its atoms are heavy, so these shares needn't show which atom is held most loosely.", "At 600 K its phonons are strongly damped. Heat then also shifts their frequencies, which is left out, and can change the value by a third or more.", "A separate calculation of its harmonic spectrum, by frozen waves, found no imaginary mode at its own wavevectors.", "The remaining notes are on the crystal's structure and ground state.", "In r²SCAN+rVV10, a gap as narrow as this crystal's is often half the real one, or less."]}, "run_times": {"this_property": ["Drawing of randomly displaced supercells: 2 s on 4 vCPUs (AMD EPYC).", "r²SCAN+rVV10 single point, 74 runs: from 14 s (80 atoms, 8 k-points) to 2.5 min (100 atoms, 16 k-points) on 16 vCPUs, summing to 59 min.", "r²SCAN DFPT permittivity and Born charges with their ground state (20 atoms, 90 k-points, 270-point k-mesh for the density and further k-points of its own for the field's response): 3.0 min on 16 vCPUs (AMD EPYC).", "phono3py and FourPhonon, phonon Boltzmann transport with three-phonon scattering and randomly sampled four-phonon processes, after a fit of force constants to given forces (20 atoms, 315 three-phonon q-points): 5.0 min on 16 vCPUs (Intel Xeon).", "Together these used 18 vCPU-hours."]}}